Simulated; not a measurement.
{"formula": "AgScS2", "space_group": "P-3m1", "property": "orbital make-up of the electronic states", "method": {"name": "r²SCAN, with Löwdin's projections of the states", "program": "our DFT code", "known_error": "In our tests on 61 crystals, our DFT code and VASP agreed within 0.05 eV on a centre and 1 point on a share nine times in ten, but another choice of orbitals often changes a share by 10 to 60% of itself, and typically moves a centre by 0.1 eV, or by 0.3 for an early metal's d and 0.7 for a metal's p."}, "notes": ["Our DFT code projects the states on free atoms' orbitals, made orthogonal by Löwdin's method, and our own script averages over energy, so counts and shares are approximate.", "A shell's centre is the mean energy of the middle 80% of its filled states, over all its element's atoms, and its marks are the means around their 10% and 90% points. Its count includes its share of the bonds, so a formally empty shell has one too.", "Energies are from the valence-band top, and states are counted down to −12 eV, or −17 for Sc 3d and S 3p. A shell may have gaps between its marks, so its centre is a mean and needn't be a level. Weight in a distant band can pull a mark far out, and the centre too.", "The shares of the highest filled and the lowest empty state are means over any states that are degenerate with them. Those within 0.3 eV can differ, since a flatter band nearby can outweigh that state.", "The rest of the states lies in shells that aren't named, such as most elements' outer s, or in no orbital, as between the atoms. Most metals' empty p shells aren't projected on, so their neighbours' counts and shares take in part of that weight.", "The d shell of Sc is wide enough to take in part of the neighbours' states, so its weight in the filled states can be too high.", "The remaining notes are on the crystal's structure and ground state.", "r²SCAN puts Cu's and Ag's filled d levels too high, so such a compound's gap is typically 0.6 to 1.1 eV too narrow, and can close."], "values": {"filled_shells": {"Ag 4d": {"electrons_per_atom": 9.8, "centre_eV": -3.19, "lower_mark_eV": -4.3, "upper_mark_eV": -1.4}, "Sc 3d": {"electrons_per_atom": 1.7, "centre_eV": null, "lower_mark_eV": null, "upper_mark_eV": -1.0}, "S 3p": {"electrons_per_atom": 4.9, "centre_eV": -2.9, "lower_mark_eV": -4.7, "upper_mark_eV": -0.8}}, "shares_within_0.3_eV_of_the_valence_band_top_percent": {"S 3p": 71, "Ag 4d": 24, "Sc 3d": 3, "the rest": 2}, "shares_within_0.3_eV_of_the_conduction_band_bottom_percent": {"Sc 3d": 76, "S 3p": 9, "Ag 4d": 2, "the rest": 13}, "shares_of_the_highest_filled_state_percent": {"S 3p": 82, "Ag 4d": 17, "the rest": 1}, "shares_of_the_lowest_empty_state_percent": {"Sc 3d": 83, "S 3p": 6, "the rest": 11}}, "structure": {"cell": {"a": 3.718, "c": 6.434}, "sites": [["Ag", "1a", 0, 0, 0], ["Sc", "1b", 0, 0, 0.5], ["S", "2d", "1/3", "2/3", 0.2739]], "relaxed_in": "r²SCAN", "starting_structure": "a calculated one from the Open Quantum Materials Database"}, "ground_state": {"method": "r²SCAN", "program": "our DFT code", "energy_above_hull_meV_per_atom": 0, "magnetic_order": "none"}, "notes_on_the_results": {"notes": ["Part of Sc 3d lies far down, among the s bands, which pull its lower mark down to −9.5 eV, and can pull its centre too, which comes out at −3.09 eV, so neither is given as a value."]}, "run_times": {"this_property": ["Our DFT code, r²SCAN single point with density of states (4 atoms, 256 k-points, 2,601-point k-mesh for the density of states): 11 s on 4 vCPUs (AMD EPYC)."]}}